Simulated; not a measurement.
{"formula": "Bi3O4Cl", "space_group": "C2/c", "property": "relaxed structure and ground state", "method": {"name": "r²SCAN+D3", "program": "dft", "in_general": "The crystal is relaxed with density functional theory in a plane-wave PAW code, using r²SCAN+D3, with spin. That is r²SCAN, a meta-GGA functional, with the D3(BJ) correction for dispersion forces. DFT starts from a learned potential's guess (PET-MAD or PET-OMat) where that lies near the starting structure, and from the starting structure too where the guess goes far. A few collinear magnetic orders are tried wherever a moment survives, and the relaxation keeps the starting symmetry unless such an order lowers it. All this is at 0 K, for perfectly ordered crystals, without zero-point energy, spin–orbit coupling or a Hubbard U. D3 adds an attraction between pairs of atoms, whose strength goes by their elements and their numbers of neighbours. It is used with Becke–Johnson damping and without its three-body term. D4 has one, but its pair terms differ too, since they depend on charges and have other fitted numbers. In the binding between layers, chains or molecules, that difference outweighed the triples in about half of 38 crystals that we compared. For some elements the pairs' strength can change abruptly with the number of neighbours, which put steps of up to 75 meV per atom in the energies of their measured crystals as we scaled the cells. Such steps turned up with Cr, Mn, Fe, Co, Ni, Ge, Mo, Tc, Ru, Pd, In, Sn, W, Re, Tl and Pb, though seldom with some of them.", "caveats": ["Spin–orbit coupling, which is left out, may narrow this gap. In our tests on 266 insulators with bismuth, pooled over methods from PBE and r²SCAN to hybrids and G₀W₀, it took 0.45 eV off the gap in the median, and up to 1.7."]}, "structure": {"cell": {"a": 19.257, "b": 5.656, "c": 5.689, "beta": 105.88}, "sites": [["Bi", "4e", 0, 0.7089, 0.25], ["Bi", "8f", 0.1464, 0.2083, 0.4342], ["O", "8f", 0.0659, 0.4346, 0.4869], ["O", "8f", 0.0927, 0.0384, 0.1052], ["Cl", "4c", 0.25, 0.25, 0]], "relaxed_in": "r²SCAN+D3", "starting_structure": "a measured one from the Crystallography Open Database", "before_relaxation": {"space_group": "C2/c", "cell": {"a": 19.281, "b": 5.648, "c": 5.695, "beta": 105.65}, "sites": [["Bi", "4e", 0, 0.7075, 0.25], ["Bi", "8f", 0.1466, 0.2078, 0.4332], ["O", "8f", 0.0651, 0.4337, 0.4794], ["O", "8f", 0.0931, 0.0381, 0.1074], ["Cl", "4c", 0.25, 0.25, 0]]}}, "values": {"volume_Å3_per_atom": 18.62, "density_g_per_cm3": 8.1, "formation_energy_eV_per_atom": -1.391, "band_gap_eV": 2.95, "least_direct_gap_eV": 3.03, "magnetic_order": "none"}, "measured": ["Measured at an unlisted temperature: a = 19.281 Å, b = 5.648 Å, c = 5.695 Å and β = 105.65° (Zeitschrift für Kristallographie - New Crystal Structures 213, 695, 1998; COD 8101670). The relaxed volume is 0.2% smaller. In the measured cell, the relaxed fractional coordinates put every atom within 0.05 Å of its measured place."], "notes_on_the_results": {"notes": ["Relaxed Bi₃O₄Cl: space group C2/c, 16 atoms in the primitive cell, 18.62 Å³ per atom, 8.10 g/cm³", "Neighbours: Bi1 has 8 O (4 at 2.21 to 2.36 and 4 at 2.71 to 2.85 Å). Bi2 has 3 O (1 at 2.09, 1 at 2.11 and 1 at 2.12 Å) and 4 Cl at 3.23 to 3.62 Å [distorted BiO₃ trigonal pyramid; 1 more O at 3.29 Å]. O1 has 3 Bi (1 at 2.09, 1 at 2.21 and 1 at 2.36 Å). O2 has 4 Bi (2 at 2.11 to 2.12 and 2 at 2.71 to 2.85 Å, the nearest two 122° apart). Cl has 8 Bi at 3.23 to 3.62 Å. The shortest Bi–Bi distance is 3.69 Å.", "Formation energy: −1.391 eV per atom, from rhombohedral Bi (space group R-3m), O₂ molecules and Cl₂ molecules.", "Magnetism: no moments survive from a start with parallel spins.", "Band gap (r²SCAN+D3): 2.95 eV, indirect, from the zone-boundary point k = (0.5, 0.5, 0) to the zone-boundary point k = (1, 0, 0). The least direct gap is 3.03 eV, at the zone-boundary point k = (1, 0, 0). Spin–orbit coupling, which is left out, may narrow this gap. In our tests on 266 insulators with bismuth, pooled over methods from PBE and r²SCAN to hybrids and G₀W₀, it took 0.45 eV off the gap in the median, and up to 1.7. Here k is in the reciprocal axes of the conventional cell."]}, "run_times": {"this_calculation": ["r²SCAN+D3 single point (16 atoms, 36 k-points, spin-polarised): 15 s on 4 vCPUs (AMD EPYC).", "r²SCAN+D3 relaxation, 2 runs (16 atoms): 9 s (128 k-points, 2 steps) and 13 s (36 k-points, 8 steps) on 16 vCPUs (AMD EPYC).", "r²SCAN+D3 single point with band energies (16 atoms, 32 k-points, bands at 85 k-points): 17 s on 16 vCPUs (AMD EPYC).", "r²SCAN+D3 single point with band energies, 2 runs (16 atoms, 32 k-points): 7 s (bands at 15 k-points) and 10 s (bands at 27 k-points) on 4 vCPUs (AMD EPYC).", "s-dftd3, D3 dispersion energies at several volumes (16 atoms): 1 s on 4 vCPUs (AMD EPYC).", "Together these used 13 vCPU-minutes."]}}